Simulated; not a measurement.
{"formula": "Pd2OF2", "space_group": "I4_1/amd", "property": "Bader charges", "method": {"name": "r²SCAN, with Bader's analysis of the density", "program": "our DFT code", "known_error": "In our tests on over 100 crystals, our DFT code's and VASP's mean charges of an element differed by 0.01 e in the median, and by about 0.3 e at most, in perchlorates, where our DFT code's match a calculation with all the electrons."}, "notes": ["A Bader charge is not an oxidation state: in a salt it's usually smaller, and in an alloy it also counts how the atoms share the space.", "Our own script averages the atoms' charges, and gives any maximum of the density on a bond between two like atoms of a non-metal or metalloid to those atoms.", "The remaining notes are on the crystal's structure and ground state.", "In our tests on compounds of Rh, Ir, Pd, Pt or Au with oxygen or a halogen, the gap in r²SCAN was typically 30 to 50% narrower than HSE06's, which may itself be too wide."], "structure": {"origin_choice": 2, "cell": {"a": 6.006, "c": 10.414}, "sites": [["Pd", "8c", 0, 0, 0], ["O", "4a", 0, 0.75, 0.125], ["F", "8e", 0, 0.25, 0.1309]], "relaxed_in": "r²SCAN", "starting_structure": "a calculated one from the Open Quantum Materials Database"}, "values": {"mean_charges_e": {"Pd": 1.04, "O": -0.88, "F": -0.61}, "mean_basin_volumes_Å3": {"Pd": 20.1, "O": 9.8, "F": 16.1}}, "ground_state": {"method": "r²SCAN", "program": "our DFT code", "energy_above_hull_meV_per_atom": 109, "magnetic_order": "none"}, "notes_on_the_results": {"notes": ["The basins leave out 12% of the cell, where the density is under 0.001 electrons per bohr³."]}, "run_times": {"this_property": ["Our DFT code, r²SCAN single point with Bader charges (10 atoms, 200 k-points): 13 s on 4 vCPUs (Intel Xeon)."]}}